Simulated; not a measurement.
{"formula": "Gd0.25Er0.75PdSi", "space_group": "Pmmn", "property": "random alloy", "of": {"alloy": "Gd1-xErxPdSi", "x": 0.75}, "method": {"name": "r²SCAN on a special quasirandom cell of 48 atoms, at 0 K and without the entropy of mixing", "program": "Our DFT code, and icet 4.0 for the arrangement", "known_error": "We have no test on such alloys, and in our tests on eight alloys of two metals, the mixing energy missed the measured or fitted one by 17 meV per atom on average, and by 48 in Cu–Au."}, "notes": ["Holding 4f in the core leaves false steps in volume: in our tests on insulators it was about 2% too large with Pr or Nd and 1 to 2% too small with Dy to Tm, against about 0.5% too large with La, Y or Lu. So the end members' difference in size, and the mixing energy that comes from it, can be far off where that difference is small.", "The cell's spins were started in the antiferromagnetic order that was found for GdPdSi. No other start was tried, so a lower state may exist, and a real alloy's spins may be disordered. The mixing energy is taken from each end member's own lowest state, which for ErPdSi has no moments.", "All these orders and moments are of the electrons outside the 4f shells of Er, which are held in the core. Real 4f moments add to or oppose them, and can outweigh them.", "The cell holds only 4 Gd atoms, so it is a rough stand-in for a random alloy.", "Gd could take 3 kinds of site, and which it prefers wasn't sought.", "Er is calculated as trivalent, with its 4f electrons held in the core, so their moment and levels are left out. Its PAW file is pslibrary's, regenerated with an added f projector that was set by agreement with VASP.", "Holding 4f in the core leaves false steps in formation energy from one lanthanide to the next. Gd's and Lu's, with 4f in the valence, are 0.15 and 0.2 too weak on that scale. The steps are smaller in alloys. A frozen 4f shell overstates the lanthanides' contraction."], "values": {"mixing_energy_meV_per_atom": 1.9, "interaction_parameter_eV_per_shared_site": 0.031, "formation_energy_eV_per_atom": -1.05, "net_spin_moment_without_the_4f_moments_of_Er_μB_per_atom": null, "mean_sizes_of_spin_moments_in_atomic_spheres_without_the_4f_moments_of_Er_μB": {"Gd": 7.06}, "density_g_per_cm3": 8.98, "volume_Å3_per_atom": 18.44, "volume_above_vegards_law_percent": 0.0}, "structure": {"origin_choice": 2, "cell": {"a": 4.306, "b": 13.875, "c": 7.407}, "sites": [[{"Gd": 0.25, "Er": 0.75}, "2a", 0.25, 0.25, 0.1996], [{"Gd": 0.25, "Er": 0.75}, "2b", 0.25, 0.75, 0.2082], [{"Gd": 0.25, "Er": 0.75}, "4e", 0.25, 0.0019, 0.2896], ["Pd", "4e", 0.25, 0.1413, 0.5761], ["Pd", "4e", 0.25, 0.5942, 0.9182], ["Si", "4e", 0.25, 0.1043, 0.9078], ["Si", "4e", 0.25, 0.6576, 0.5909]], "relaxed_in": "r²SCAN", "starting_structure": "one between the relaxed GdPdSi and ErPdSi, both begun in the structure of GdPdSi, which is a calculated one from the Open Quantum Materials Database"}, "ground_state": {"method": "r²SCAN", "program": "our DFT code", "energy_above_hull_meV_per_atom": 2}, "notes_on_the_results": {"notes": ["The mixing energy takes the end members on the cell's own k-points, and would be 1.8 meV per atom with them on their usual meshes. In our tests on small cells of metals, the k-points left errors of up to 4 meV per atom in the mixing energy.", "The cell's net moment of 0.30 μB per atom doesn't count as a value, since it depends on how this one arrangement shares the atoms between the two directions of spin.", "The structure is the supercell's average, in GdPdSi's symmetry, and the atoms lie up to 0.06 Å from its sites. A learned potential took the relaxation's first steps, and DFT finished it.", "The formation energy is relative to hcp Er (taken without spin, though weak 5d moments would lower that metal by about 20 meV per atom in r²SCAN with 4f frozen), ferromagnetic hcp Gd, fcc Pd (ferromagnetic in r²SCAN, unlike the real metal; the moments lower that metal by about 10 meV per Pd atom) and diamond Si."]}, "run_times": {"this_property": ["The learned potential PET-OMat, first guess at the structure, which DFT may not use, 2 runs (24 atoms): 8 to 9 s each on 4 vCPUs (AMD EPYC).", "Our DFT code, r²SCAN single point, 2 runs (24 atoms, spin-polarised): 44 s (24 k-points) and 69 s (30 k-points) on 4 vCPUs.", "Our DFT code, r²SCAN single point, 71 runs: from 10 s (24 atoms, 112 k-points, light settings) to 6.9 min (48 atoms, 120 k-points, spin-polarised) on 16 vCPUs, summing to 60 min.", "Our DFT code, r²SCAN relaxation, 4 runs: from 15 s (24 atoms, 135 k-points, 5 steps) to 4.3 min (48 atoms, 75 k-points, spin-polarised, 4 steps) on 16 vCPUs (AMD EPYC), summing to 6.4 min.", "Our DFT code, r²SCAN single point with band energies, 2 runs (24 atoms): 36 s (112 k-points, bands at 127 k-points) and 3.9 min (216 k-points, bands at 115 k-points, spin-polarised) on 16 vCPUs (AMD EPYC).", "The learned potential PET-OMat, relaxations of the shaken end members, with the choice of their supercell (48 atoms): 24 s on 4 vCPUs (AMD EPYC).", "icet and the learned potential PET-OMat, search for a special quasirandom structure, and its relaxation to start DFT from (48 atoms): 29 s on 4 vCPUs (AMD EPYC).", "Together these used 19 vCPU-hours.", "Its runs, timed or not, include those on its pure end members."]}}